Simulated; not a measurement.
{"formula": "BaRh2SnP", "space_group": "I4mm", "property": "relaxed structure and formation energy", "method": {"name": "r²SCAN", "program": "dft", "known_error": "On compounds other than oxides and halides in our tests, it missed measured formation enthalpies by 0.06 eV per atom and volumes by 1.6% on average. Its competing phases and elements may have used any of our builds. Put on one zero, their energies agreed within 0.13 meV per atom in nine of ten, but about one magnetic run in fifty ended in another state."}, "notes": ["A learned potential took the relaxation's first steps, and DFT finished it. No distortion of lower symmetry was looked for, except any that an order of spins or orbitals brings, so the crystal may be unstable against one.", "The values with spin–orbit coupling rest on a further run, with no atom moved. All the others leave it out.", "The hull is built from a list of measured and predicted phases of these elements, in the same method. Most of those were relaxed by a learned potential and then loosely by DFT, which in a few left the potential's cell as it was.", "In our tests the cohesive energies of 22 transition metals missed by 0.4 eV per atom on average, and a compound carries its elements' errors in proportion.", "The states at the Fermi level are averaged over about 0.1 eV.", "The formation energy is relative to bcc Ba, fcc Rh, grey Sn and black P (measured enthalpies usually start from red P or else from white P, which lies higher).", "Our list of phases has no other structure of this formula, so none was compared.", "r²SCAN puts grey tin, the reference for Sn, about 0.1 eV per atom too far below white tin, the metal (against the real difference in Mehl et al., arXiv:2010.07168). So a metal's formation energy can be about 0.1 eV too high for each Sn atom, as our fit to measured intermetallics also finds, with a wide scatter. That changes its energy above the hull only where elemental Sn is a competing phase."], "values": {"formation_energy_eV_per_atom": -0.924, "energy_above_hull_meV_per_atom": 0, "cohesive_energy_eV_per_atom": 4.84, "band_gap_eV": 0.0, "states_at_fermi_level_per_eV_per_atom": 0.4, "unenhanced_sommerfeld_coefficient_mJ_per_K2_per_mol_of_atoms": 0.95, "density_g_per_cm3": 7.22, "volume_Å3_per_atom": 22.68, "magnetic_order": "none", "formation_energy_with_spin_orbit_eV_per_atom": -0.921, "band_gap_with_spin_orbit_eV": 0.0, "states_at_fermi_level_with_spin_orbit_per_eV_per_atom": 0.4, "dimensions_of_bonding": 3, "is_polar": true, "nearest_neighbours_Å": {"Rh–P": 2.3, "Rh–Sn": 2.64, "Ba–P": 3.42}, "neighbours": {"Ba": "4 P at 3.42 Å, 4 Rh at 3.56 Å and 4 Sn at 3.65 Å", "Rh": "2 P at 2.30 Å (125° apart), 2 Sn at 2.64 Å and 4 Rh at 2.88 Å", "Sn": "4 Rh at 2.64 Å and 4 Ba at 3.65 Å", "P": "4 Rh at 2.30 Å and 4 Ba at 3.42 Å [PRh₄Ba₄ square antiprism]"}, "lowest_mixture_of_other_formulas": [{"formula": "BaRh2P2", "space_group": "I4/mmm", "share_of_atoms": 0.5, "formation_energy_eV_per_atom": -1.1, "structure_is_from": "the Materials Project"}, {"formula": "BaRh2Sn2", "space_group": "I4/mmm", "share_of_atoms": 0.5, "formation_energy_eV_per_atom": -0.663, "structure_is_by_analogy": true}], "energy_above_that_mixture_meV_per_atom": -42}, "structure": {"cell": {"a": 4.067, "c": 13.712}, "sites": [["Ba", "2a", 0, 0, 0], ["Rh", "4b", 0, 0.5, 0.2134], ["Sn", "2a", 0, 0, 0.3365], ["P", "2a", 0, 0, 0.6356]], "relaxed_in": "r²SCAN", "before_relaxation": {"source": "a calculated one from the Open Quantum Materials Database", "space_group": "I4mm", "cell": {"a": 4.103, "c": 13.717}, "sites": [["Ba", "2a", 0, 0, 0], ["Rh", "4b", 0, 0.5, 0.2138], ["Sn", "2a", 0, 0, 0.3383], ["P", "2a", 0, 0, 0.6346]]}}, "notes_on_the_results": {"notes": ["Through its 4 P, Ba shares edges with 4 Ba, and corners with 4 Ba (Ba–P–Ba 114°). That count leaves out Rh and Sn.", "The relaxed crystal is itself among the listed phases, one from OQMD.", "No lower state came from starting with parallel spins."]}, "run_times": {"relaxation_and_ground_state": ["The learned potential PET-MAD, first guess at the structure, which DFT may not use (5 atoms): 8 s on 4 vCPUs (AMD EPYC).", "r²SCAN single point, 5 runs (5 atoms): from 8 s (72 k-points, spin-polarised) to 13 s (800 k-points) on 4 vCPUs (AMD EPYC), summing to 53 s.", "r²SCAN relaxation (5 atoms, 400 k-points, 5 steps): 16 s on 4 vCPUs (AMD EPYC).", "r²SCAN single point with band energies (5 atoms, 400 k-points, bands at 184 k-points): 21 s on 4 vCPUs (AMD EPYC).", "r²SCAN single point with density of states (5 atoms, 147 k-points, 1,176-point k-mesh for the density of states): 18 s on 4 vCPUs (AMD EPYC).", "r²SCAN+SOC single point with density of states (5 atoms, 147 k-points, 1,176-point k-mesh for the density of states): 16 s on 16 vCPUs (AMD EPYC).", "Together these used 12 vCPU-minutes."]}}